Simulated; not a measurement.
{"formula": "CaNb3O6", "space_group": "Immm", "property": "altermagnetism and spin splitting", "method": {"name": "r²SCAN", "program": "dft", "known_error": "Its classing of a given order agreed with a second analysis for all 137 antiferromagnets in our tests, so it is as sure as the calculated order and structure."}, "notes": ["These values belong to the calculated collinear order, which may well not be the real one, and another order would have others.", "The remaining notes are on the crystal's structure and ground state.", "r²SCAN can choose the wrong magnetic order, or give one to a crystal that really has none."], "caution": "The crystal's structure or ground state is in some doubt; see the notes after the results.", "structure": {"cell": {"a": 6.708, "b": 7.074, "c": 10.276}, "sites": [["Ca", "4e", 0.2474, 0, 0], ["Nb", "4f", 0.3071, 0.5, 0], ["Nb", "8l", 0, 0.2242, 0.2767], ["O", "4i", 0, 0, 0.158], ["O", "4j", 0.5, 0, 0.1594], ["O", "16o", 0.2288, 0.3025, 0.1342]], "relaxed_in": "r²SCAN", "starting_structure": "a calculated one from the Open Quantum Materials Database"}, "values": {"is_altermagnet": false, "largest_spin_moment_within_a_sphere_μB": 0.18}, "ground_state": {"method": "r²SCAN", "program": "dft", "energy_above_hull_meV_per_atom": 12, "magnetic_order": "antiferromagnetic"}, "notes_on_the_results": {"notes": ["In the calculated order, spins are parallel out to 3.17 Å, and opposed in half of the Nb2–Nb2 pairs at 3.42 Å and in all at 3.90 Å. An element's sites are numbered as they come in the structure. The real crystal's pattern can be another.", "It isn't an altermagnet, since a translation takes one spin's atoms to the other's, which makes the two spins' bands the same at every k-point. None of the orders that were searched is one.", "The remaining notes are on the crystal's structure and ground state.", "In r²SCAN, a gap as narrow as this crystal's is often half the real one, or less."]}}